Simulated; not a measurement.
{"formula": "GeO2", "space_group": "P3_121", "property": "core-level shift in X-ray photoemission", "of": {"line": "Ge 3d", "reference": "germanium, in space group 227"}, "method": {"name": "r²SCAN without spin–orbit coupling, with a core electron taken out of one atom in a supercell of 54 atoms, and the valence electrons relaxed (ΔSCF). Our own script subtracts the reference crystal's result", "program": "VASP 6.6.1, with our DFT code and pydefect 0.10.1 for a charged supercell's images", "known_error": "In our tests on 16 lines of oxides with a gap, 11 shifts were 0.4 to 1.5 eV above the measured ones, by 1.1 on average, and the others, which were Ti's and those of the narrow-gap Bi₂O₂Se, were up to 0.8 below them."}, "notes": ["The hole leaves the supercell charged. The screening part includes a correction of +0.74 eV for its periodic images, with the electrons' permittivity of 2.9 to 3.0 that our DFT code gives in r²SCAN.", "Where Ge is bonded to oxygen or fluorine, as here, its line is less sure than usual. In our tests on oxides, a second code's shifts differed from VASP's by 0.3 to 0.5 eV.", "Counted from the valence band's top, as the known error's measurements of such crystals are too, a shift tells as much of that top as of the atom's charge. Counted from the Fermi level, as most spectra are, the line would lie higher by up to that top's real distance from the conduction band. The top is r²SCAN's, whose error differs between kinds of state, so a small shift between two crystals with unlike tops may be the functional's.", "The reference is counted from its valence band's top, so the shift is higher than it would be from its Fermi level, by up to its gap. The reference's hole is corrected for its periodic images, and that is subtracted with it.", "A positive shift is a higher binding energy than the reference's. The initial-state part is from the level's depth in the ground state, and the screening part is positive where the hole is screened less well than in the reference. Satellites, vibrations and surfaces are left out.", "The level's depth is from the crystal's own cell, and the screening part from two runs of the supercell with the same settings, with the hole and without. There the hole's atom is a species of its own, and the others may have softer PAW files.", "The reference was calculated at its measured structure.", "The remaining notes are on the crystal's structure and ground state.", "A real form can lie above another if it is made at high pressure or temperature. DFT can also misrank two forms, as r²SCAN puts rutile above anatase, and hcp Co above bcc.", "The gap in r²SCAN is typically 20 to 30% too narrow, by our tests."], "values": {"binding_energy_from_the_valence_band_top_eV": 28.38, "binding_energy_shift_eV": -0.98, "initial_state_part_eV": -2.37, "screening_part_eV": 1.39, "counted_from": "the valence band's top", "reference_counted_from": "the valence band's top"}, "structure": {"cell": {"a": 4.988, "c": 5.676}, "sites": [["Ge", "3a", 0.4511, 0, "1/3"], ["O", "6c", 0.093, 0.6969, 0.4233]], "relaxed_in": "r²SCAN", "starting_structure": "a measured one from the Crystallography Open Database"}, "ground_state": {"method": "r²SCAN", "program": "our DFT code", "energy_above_hull_meV_per_atom": 58, "magnetic_order": "none"}, "notes_on_the_results": {"notes": ["The remaining notes are on the crystal's structure and ground state.", "The crystal lies 58 meV per atom above another structure of this formula, one from the Materials Project in space group P4_2/mnm."]}, "run_times": {"this_property": ["Our DFT code, r²SCAN DFPT permittivity and Born charges with their ground state, 2 runs: 6 s (2 atoms, 9×9×9 k-mesh, 9×9×9 k-mesh for the density and further k-points of its own for the field's response) and 15 s (9 atoms, 100 k-points, 100-point k-mesh for the density and further k-points of its own for the field's response) on 4 vCPUs (AMD EPYC).", "pydefect, image-charge correction, 2 runs: 2 to 3 s each on 4 vCPUs.", "Its runs, timed or not, include those on its reference."]}}